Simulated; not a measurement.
{"title": "NH₂N(CH₃)₂(g) → NH₂* + N(CH₃)₂*, at an adatom and the nearest rest atom (bare Al and bare Al) on AlN(0001)-2×2 with Al adatoms", "sort": "dissociative adsorption", "process": "epitaxy on AlN from the vapour, or its doping, pretreatment or contamination", "equation": "NH₂N(CH₃)₂(g) → NH₂* + N(CH₃)₂*", "surface": "AlN(0001)-2×2 with Al adatoms: the face that ends in Al, with one adatom over a second-layer atom (the T4 site) and one rest atom in each 2×2 unit. It is clean. The site is an adatom and the nearest rest atom (Al and Al), which are bare. In the equation, * marks a group on the surface.", "molecules": ["1,1-dimethylhydrazine"], "series": [{"series": "dissociative adsorption, as the reaction changes (crystal: AlN; face: (0001)-2×2 with metal adatoms; cover of the other sites: none; at an adatom and the nearest rest atom (bare Al and bare Al))", "what_changes": "the reaction", "here": "NH₂N(CH₃)₂(g) → NH₂* + N(CH₃)₂*"}, {"series": "dissociative adsorption, as the crystal changes (reaction: NH₂N(CH₃)₂(g) → NH₂* + N(CH₃)₂*; face: (0001)-2×2 with metal adatoms; cover of the other sites: none; site: an adatom and the nearest rest atom)", "what_changes": "the crystal", "here": "AlN, at an adatom and the nearest rest atom (bare Al and bare Al)"}, {"series": "dissociative adsorption, as the face changes (reaction: NH₂N(CH₃)₂(g) → NH₂* + N(CH₃)₂*; crystal: AlN; cover of the other sites: none)", "what_changes": "the face", "here": "(0001)-2×2 with metal adatoms, at an adatom and the nearest rest atom (bare Al and bare Al)"}], "method": {"slab": "The slab has 8 atomic layers, and was built at the bulk's r²SCAN+rVV10 lattice constants. Its lowest two layers are held, as is the underside's ending of H on three dangling bonds in four and BF₃ on the fourth. The top's reconstruction and cover were chosen, and weren't tested against others. For this record DFT relaxed all but the 45 held atoms of the slab's 120 (Al₅₁B₃N₄₈H₉F₉), in a periodic cell of 10.75 by 10.75 Å at 120° (1.00 nm²) that is 30 Å high. Any DFT that went into making the slab beforehand, as for its lattice constants, was done in our DFT code, another plane-wave PAW code.", "dft": "Plane-wave PAW DFT in VASP 6.6.1, with a cutoff of 500 eV, a 2×2 mesh of k-points shifted from Γ by 0.5 and 0.5 of a step, Gaussian smearing of 0.02 eV and a dipole correction. Each gas is one molecule in a box, at the same cutoff. The PAW datasets are VASP's Al, B_GW, C_GW_new, F_GW_new, H_GW and N_GW_new, whose projectors are applied in real space on slabs. Structures were converged on r²SCAN+rVV10's own forces, to 0.03 eV/Å unless a doubt says otherwise, by our optimiser, in which a learned potential only chooses the next point. Each energy is then a single point from a fresh start, with its total moment held at a whole number. Where a closed shell on a slab had orbitals that polarise easily, or a narrow gap, a start with opposed moments was tried too, and a triplet if that won, if the gap was narrow or, in r²SCAN+rVV10, if one atom had filled and empty levels close together. A molecule with a small gap was tried at other total moments. Other methods began from r²SCAN+rVV10's moments, and on a slab kept an open shell's total. The lowest state is given, and that search can miss a lower one. The values in HSE06-D3(BJ), rev-vdW-DF2 and RPBE are such single points on r²SCAN+rVV10's structures, and not those methods' own minima or saddles. RPBE has no dispersion term, so can put a state that dispersion binds, as it does a large adsorbed molecule, far too high. Short launches in RPBE start each run, seed its spins, and print the charges of r²SCAN+rVV10's orbitals, which they then hold still. Their energies and forces, of which VASP can warn, aren't used.", "search": "Paths were searched with the potential PET-MAD (PET-MAD-S 1.6, learned from r²SCAN without spin), with D3(BJ) added. From 2 choices of reacting atoms it relaxed 99 poses with the bonds half made, tried to climb from 5 of them to saddles, and drove the bonds from 10 other starts, and found 13 paths, repeats included. The choices were of these sorts: NH₂ goes to the Al adatom and N(CH₃)₂ to the Al rest atom; NH₂ goes to the Al rest atom and N(CH₃)₂ to the Al adatom. 2 of the lowest paths were then tried in DFT. The record gives one that runs downhill from the gas if there is one, and otherwise the lowest, preferring those without side reactions. Each saddle has a negative curvature in DFT, and was followed down on both sides. A lower path, or another reaction altogether, may exist. Any barrier between the gas and the path's start wasn't searched for in DFT.", "zero_point_terms": "They are harmonic, from the vibrations of 20 atoms at and around the reacting bonds, with all the others held. Each is for r²SCAN+rVV10's own states, and needn't suit a method whose value is between others. DFT's are from central differences of 0.03 Å, which soften the turning of an X–H, so that a free H₂'s or HF's reads up to about 200i cm⁻¹. "}, "known_errors": ["This sort of step missed our check against measurements. Against 3 measured activation energies of hydrides' and HCl's sticking on Si(001) and Ge(001), with zero-point terms added and the lowest of our mechanisms for each, r²SCAN+rVV10 was off by 0.33 eV on average (98% of their mean size), and too low in each. On the same structures the error was 0.26 eV (77%) in HSE06-D3(BJ), 0.21 eV (62%) in rev-vdW-DF2, 0.19 eV (57%) in RPBE. An apparent activation energy of sticking is only a rough measure of the saddle's energy from the gas. These checks, and any counts of repeated searches, are from calculations in our DFT code, another code. On our DFT code's structures for 81 cases, VASP's barriers and energies differed from that code's by a mean 0.016 eV in r²SCAN+rVV10 (1.4% of their mean size), by 0.009 eV or less in HSE06-D3(BJ) and RPBE (under 1%), and by 0.031 eV in rev-vdW-DF2 (3%). In the 38 quickest of 64 cases that were repeated whole, r²SCAN+rVV10's values differed by a median 0.013 eV (1%). But three of those searches ended with another path or site, and had values up to fourfold, or 1.5 eV, apart.", "In 94 random steps of this kind, a second search with two to four times the tries found a path more than 0.1 eV lower, or one with no barrier, in 6, where barriers averaged 1.0 eV. Six slower ones hadn't ended, and neither search can find a mechanism that wasn't among its routes.", "In our DFT code, a finer k-mesh moved barriers and reaction energies by under 0.01 eV on average (under 1%), and by 0.17 eV at most.", "Energies are electronic ones, extrapolated to no smearing, with no zero-point, thermal or entropy terms and no spin–orbit coupling. They hold for this slab and coverage, and the slab's size wasn't varied for this case."], "reacting_bonds": {"site_and_mechanism": "NH₂ goes to the Al rest atom and N(CH₃)₂ to the Al adatom", "bonds_to_form": ["N121–Al3", "N122–Al119"], "bonds_to_break": ["N121–N122"]}, "outcome": "One saddle was found on the path.", "values": [{"quantity": "barrier", "definition": "The energy of the saddle less that of the path's start.", "eV": {"r²SCAN+rVV10": 0.43, "HSE06-D3(BJ)": 0.72, "rev-vdW-DF2": 0.42, "RPBE": 0.4}, "agreement": "The slab's 3 methods with dispersion span 0.30 eV, or 70% of r²SCAN+rVV10's value.", "zero_point_term_to_add_eV": {"r²SCAN+rVV10": -0.08}}, {"quantity": "saddle's energy from the gas", "definition": "The energy of the saddle less that of the reactants apart. It's negative where the saddle lies below the gas's level.", "eV": {"r²SCAN+rVV10": -1.39, "HSE06-D3(BJ)": -1.15, "rev-vdW-DF2": -1.24, "RPBE": -0.31}, "agreement": "The slab's 3 methods with dispersion agree on the sign, and span 0.24 eV, or 17% of r²SCAN+rVV10's value. RPBE, without dispersion, has the same sign as r²SCAN+rVV10.", "zero_point_term_to_add_eV": {"r²SCAN+rVV10": -0.03}}, {"quantity": "reverse barrier", "definition": "The energy of the saddle less that of the path's end.", "eV": {"r²SCAN+rVV10": 3.3, "HSE06-D3(BJ)": 3.55, "rev-vdW-DF2": 3.14, "RPBE": 3.5}, "agreement": "The slab's 3 methods with dispersion span 0.41 eV, or 12% of r²SCAN+rVV10's value.", "zero_point_term_to_add_eV": {"r²SCAN+rVV10": -0.01}}, {"quantity": "adsorption energy", "definition": "The energy of the path's start less that of the reactants apart. It's negative where the gas binds, before it reacts. Only places near the reacting sites were searched.", "eV": {"r²SCAN+rVV10": -1.82, "HSE06-D3(BJ)": -1.87, "rev-vdW-DF2": -1.66, "RPBE": -0.71}, "agreement": "The slab's 3 methods with dispersion agree on the sign, and span 0.21 eV, or 12% of r²SCAN+rVV10's value. RPBE, without dispersion, has the same sign as r²SCAN+rVV10.", "zero_point_term_to_add_eV": {"r²SCAN+rVV10": 0.05}}, {"quantity": "reaction energy", "definition": "The energy of the path's end less that of the reactants apart. It's negative where the step releases energy. The product is the minimum in which this path ends, and may not be the lowest.", "eV": {"r²SCAN+rVV10": -4.69, "HSE06-D3(BJ)": -4.69, "rev-vdW-DF2": -4.38, "RPBE": -3.81}, "agreement": "The slab's 3 methods with dispersion agree on the sign, and span 0.31 eV, or 7% of r²SCAN+rVV10's value. RPBE, without dispersion, has the same sign as r²SCAN+rVV10.", "zero_point_term_to_add_eV": {"r²SCAN+rVV10": -0.02}}], "rate_constants": {"about": "log₁₀ of rates in s⁻¹ over one saddle at one site, by harmonic transition-state theory. Each takes its method's energies, and r²SCAN+rVV10's quantum vibrations of the atoms that the zero-point terms cover, with those under 50 cm⁻¹ raised to that. The spread is that of the methods with dispersion. It isn't the whole error, since tunnelling, other paths, anharmonic motion and the other atoms' entropy are left out. None is given where a barrier is too low for the theory, or from a molecule that the method binds by under 3kT. They haven't been checked against measurements, and aren't rates of growth or etching.", "tables": [{"of": "From the gas over the saddle. It's for a free site and an ideal gas at 1 Torr, and holds while adsorbed molecules mostly desorb again. None is given where they would mostly fill the site.", "rates": [{"celsius": 1600, "log10_per_second": {"r²SCAN+rVV10": null, "HSE06-D3(BJ)": 4.5, "rev-vdW-DF2": null, "RPBE": 2.2}}]}, {"of": "From the path's start over the saddle. The molecule can desorb instead, so this doesn't rank gases by how readily they react.", "rates": [{"celsius": 1100, "log10_per_second": {"r²SCAN+rVV10": 11.9, "HSE06-D3(BJ)": 10.8, "rev-vdW-DF2": 11.9, "RPBE": 12.0}, "spread_in_decades": 1.1}, {"celsius": 1350, "log10_per_second": {"r²SCAN+rVV10": 12.1, "HSE06-D3(BJ)": 11.2, "rev-vdW-DF2": 12.1, "RPBE": 12.2}, "spread_in_decades": 0.9}, {"celsius": 1600, "log10_per_second": {"r²SCAN+rVV10": 12.3, "HSE06-D3(BJ)": 11.5, "rev-vdW-DF2": 12.3, "RPBE": 12.4}, "spread_in_decades": 0.8}]}, {"of": "Backwards from the path's end over the saddle.", "rates": [{"celsius": 1100, "log10_per_second": {"r²SCAN+rVV10": -0.1, "HSE06-D3(BJ)": -1.0, "rev-vdW-DF2": 0.5, "RPBE": -0.8}, "spread_in_decades": 1.5}, {"celsius": 1350, "log10_per_second": {"r²SCAN+rVV10": 1.8, "HSE06-D3(BJ)": 1.0, "rev-vdW-DF2": 2.3, "RPBE": 1.2}, "spread_in_decades": 1.3}, {"celsius": 1600, "log10_per_second": {"r²SCAN+rVV10": 3.1, "HSE06-D3(BJ)": 2.5, "rev-vdW-DF2": 3.6, "RPBE": 2.6}, "spread_in_decades": 1.1}]}]}, "notes": ["HSE06-D3(BJ)'s exact exchange is on VASP's coarser grid (PRECFOCK = Fast). "], "states": {"about": "All of these are r²SCAN+rVV10's, unless a key names another method. An atom's number is its place in the cell, and a bonded neighbour is any atom within about 1.3 times the sum of the covalent radii, which at a saddle can be a mere contact. Energies count from the surface before the step, with any arriving gas far away. An imaginary wavenumber is from DFT's curvature along a direction that the optimiser's model gave, so its size is roughly a lower limit. An atom's moment is that within its Voronoi cell. A slab's gap and edges are those of the whole thin slab at its k-points, surface states and underside included, so they aren't the material's own. Those points omit Γ, so they can overstate even the slab's gap, and serve only to compare states. Where a molecule has no bound empty level, its LUMO is a state of its box. The dipole is the whole cell's, and is positive where its positive end is on top. Bader's charges are from VASP's smooth valence density, in basins that critic2 found, and in tests lay up to 0.23 e from those of our DFT code (about 6% of Si's, and 10% of H's). Bader's charges are left out where their basins were doubtful, and on a slab with covalent bonds between like atoms, where their signs can mislead. Hirshfeld's are on another scale, and are usually several times smaller. ", "in_order": [{"state": "the surface before the step", "is": "a minimum", "bonded_neighbours_Å": {"Al3": "N17 1.86, N13 1.86, N15 1.86", "Al119": "Al4 2.53, Al6 2.53, Al1 2.53"}, "hirshfeld_charges_e": {"Al3": 0.49, "Al119": -0.02}, "gap_eV": {"r²SCAN+rVV10": 1.51, "HSE06-D3(BJ)": 1.88}, "band_edges_from_the_vacuum_eV": {"r²SCAN+rVV10": {"highest_filled": -4.51, "lowest_empty": -3.0}, "HSE06-D3(BJ)": {"highest_filled": -4.66, "lowest_empty": -2.78}}, "dipole_e_Å": 0.68}, {"state": "the arriving gas", "is": "a molecule of C₂H₈N₂", "lengths_Å": {"N121–N122": 1.43}, "bonded_neighbours_Å": {"N121": "H131 1.02, H132 1.03, N122 1.43", "N122": "N121 1.43, C123 1.45, C127 1.45"}, "bader_charges_e": {"N121": -0.8, "N122": -0.75}, "hirshfeld_charges_e": {"N121": -0.19, "N122": -0.07}, "homo_lumo_gap_eV": {"r²SCAN+rVV10": 5.08, "HSE06-D3(BJ)": 5.55}}, {"state": "the path's start", "is": "a minimum", "energy_eV": -1.82, "lengths_Å": {"N121–Al3": 2.07, "N122–Al119": 2.31, "N121–N122": 1.49}, "bonded_neighbours_Å": {"Al3": "N17 1.88, N13 1.88, N15 1.93, N121 2.07", "Al119": "N122 2.31, Al6 2.48, Al1 2.48, Al4 2.74", "N121": "H132 1.04, H131 1.04, N122 1.49, Al3 2.07", "N122": "C123 1.47, C127 1.47, N121 1.49, Al119 2.31"}, "hirshfeld_charges_e": {"Al3": 0.42, "Al119": -0.04, "N121": -0.08, "N122": 0.01}, "gap_eV": {"r²SCAN+rVV10": 1.11, "HSE06-D3(BJ)": 1.51}, "dipole_e_Å": 1.29}, {"state": "the saddle", "is": "a saddle", "energy_eV": -1.39, "lengths_Å": {"N121–Al3": 2.0, "N122–Al119": 2.03, "N121–N122": 1.77}, "angles_deg": {"N122–N121–Al3": 127, "N121–N122–Al119": 109}, "imaginary_wavenumber_per_cm": 1015, "bonded_neighbours_Å": {"Al3": "N17 1.89, N13 1.89, N15 1.93, N121 2.00", "Al119": "N122 2.03, Al1 2.52, Al6 2.52, Al4 2.91", "N121": "H132 1.03, H131 1.03, N122 1.77, Al3 2.00", "N122": "C123 1.47, C127 1.47, N121 1.77, Al119 2.03"}, "hirshfeld_charges_e": {"Al3": 0.41, "Al119": -0.03, "N121": -0.12, "N122": -0.01}, "moments_muB": {"cell": 0.0, "Al4": -0.32, "Al119": 0.18, "N121": 0.13}, "gap_eV": {"r²SCAN+rVV10": 0.39, "HSE06-D3(BJ)": 0.76}, "dipole_e_Å": 1.23}, {"state": "the path's end", "is": "a minimum", "energy_eV": -4.69, "lengths_Å": {"N121–Al3": 1.91, "N122–Al119": 1.8, "N121–N122": 3.23}, "bonded_neighbours_Å": {"Al3": "N17 1.90, N13 1.90, N121 1.91, N15 1.93", "Al119": "N122 1.80, N121 2.00, Al6 2.62, Al1 2.63", "N121": "H131 1.02, H132 1.02, Al3 1.91, Al119 2.00", "N122": "C123 1.45, C127 1.45, Al119 1.80"}, "hirshfeld_charges_e": {"Al3": 0.4, "Al119": 0.21, "N121": -0.28, "N122": -0.24}, "gap_eV": {"r²SCAN+rVV10": 0.89, "HSE06-D3(BJ)": 1.31}, "dipole_e_Å": 0.53, "other_bonds_since_the_reactants": "Al119–N121 formed, and Al4–Al119 parted"}]}, "structures": {"about": "Positions in Å of the reacting groups and the atoms that hold them, with the vacuum along +z. The slab is periodic in its plane, so two bonded atoms may be printed a cell apart. The minima and saddles are r²SCAN+rVV10's.", "the path's start": "Al1 3.59 0.05 16.10; Al3 0.99 1.55 16.12; Al4 6.18 1.55 16.21; Al6 3.59 3.05 16.10; N13 1.78 -0.02 15.47; N15 -0.86 1.55 15.57; N17 1.78 3.13 15.47; Al119 4.11 1.55 18.00; N121 0.98 1.54 18.19; N122 2.11 1.55 19.16; C123 2.00 2.77 19.97; H124 2.84 2.78 20.67; H125 2.07 3.64 19.31; H126 1.05 2.80 20.53; C127 2.01 0.35 19.99; H128 2.10 -0.53 19.35; H129 2.85 0.36 20.69; H130 1.07 0.32 20.55; H131 0.41 0.69 18.37; H132 0.37 2.35 18.39", "the saddle": "Al1 3.61 0.07 16.12; Al3 0.95 1.55 16.14; Al4 6.17 1.55 16.14; Al6 3.61 3.04 16.12; N13 1.79 -0.01 15.49; N15 -0.88 1.55 15.55; N17 1.79 3.12 15.49; Al119 4.04 1.55 18.11; N121 0.94 1.54 18.14; N122 2.34 1.55 19.22; C123 2.12 2.77 20.03; H124 2.89 2.80 20.81; H125 2.22 3.64 19.39; H126 1.14 2.75 20.51; C127 2.13 0.34 20.03; H128 2.23 -0.54 19.40; H129 2.90 0.31 20.81; H130 1.14 0.35 20.51; H131 0.41 0.70 18.42; H132 0.39 2.37 18.43", "the path's end": "Al1 3.58 0.05 16.24; Al3 0.91 1.55 16.15; Al4 6.23 1.55 15.70; Al6 3.59 3.06 16.24; N13 1.78 0.00 15.49; N15 -0.92 1.55 15.54; N17 1.79 3.11 15.49; Al119 3.16 1.56 18.36; N121 1.19 1.55 18.04; N122 3.70 1.55 20.07; C123 4.02 2.73 20.84; H124 5.05 2.69 21.26; H125 3.96 3.63 20.21; H126 3.34 2.88 21.69; C127 3.79 0.35 20.87; H128 3.57 -0.54 20.26; H129 4.81 0.21 21.29; H130 3.09 0.36 21.72; H131 0.74 0.73 18.45; H132 0.74 2.37 18.46"}, "run_times": ["relaxations with the learned potential PET-MAD and D3(BJ) (120 atoms): 44 s on 8 vCPUs (AMD EPYC).", "search for the step's paths with the learned potential PET-MAD and D3(BJ) (132 atoms): 928 s on 16 vCPUs (Intel Xeon).", "r²SCAN+rVV10 relaxation in VASP, with the learned potential PET-MAD choosing the steps, 2 runs (120 to 132 atoms): 972 to 1,553 s each on 32 vCPUs (Intel Xeon).", "r²SCAN+rVV10 single point in VASP, after a rough start in RPBE, 8 runs (120 to 132 atoms): 395 to 2,868 s each on 32 vCPUs (AMD EPYC, Intel Xeon).", "r²SCAN+rVV10 relaxation of a molecule in VASP, with the learned potential PET-MAD choosing the steps (12 atoms): 266 s on 8 vCPUs (AMD EPYC).", "r²SCAN+rVV10 single point of a molecule in VASP, after a rough start in RPBE (12 atoms): 103 s on 8 vCPUs (AMD EPYC).", "r²SCAN+rVV10 search for saddles and their ends in VASP, with the learned potential PET-MAD choosing the steps, 2 runs (132 atoms): 7,976 to 36,247 s each on 32 vCPUs (AMD EPYC).", "rev-vdW-DF2 single point of a molecule in VASP, after a rough start in RPBE (12 atoms): 57 s on 8 vCPUs (AMD EPYC).", "RPBE single point of a molecule in VASP, after a rough start in RPBE (12 atoms): 34 s on 8 vCPUs (AMD EPYC).", "HSE06-D3(BJ) single point of a molecule in VASP, after a rough start in RPBE (12 atoms): 45 s on 8 vCPUs (AMD EPYC).", "rev-vdW-DF2 single point in VASP, after a rough start in RPBE, 3 runs (120 to 132 atoms): 355 to 401 s each on 16 vCPUs (AMD EPYC).", "RPBE single point in VASP, after a rough start in RPBE, 3 runs (120 to 132 atoms): 320 to 339 s each on 16 vCPUs (AMD EPYC).", "HSE06-D3(BJ) single point in VASP, after a rough start in RPBE, 4 runs (120 to 132 atoms): 2,467 to 28,208 s each on 32 vCPUs (AMD EPYC, Intel Xeon).", "rev-vdW-DF2 single point in VASP, after a rough start in RPBE (132 atoms): 2,104 s on 32 vCPUs (Intel Xeon).", "RPBE single point in VASP, after a rough start in RPBE (132 atoms): 581 s on 32 vCPUs (AMD EPYC).", "r²SCAN+rVV10 force constants by finite differences in VASP, 4 runs (120 to 132 atoms): 7,122 to 36,456 s each on 32 vCPUs (AMD EPYC).", "r²SCAN+rVV10 force constants by finite differences in VASP (12 atoms): 2,396 s on 8 vCPUs (AMD EPYC)."]}